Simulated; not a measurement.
{"formula": "C10H10Cl4OTi2", "space_group": "P2_1/c", "property": "electric field gradients and quadrupole couplings", "method": {"name": "r²SCAN+rVV10", "program": "dft", "known_error": "In our tests on 74 crystals, 83 quadrupole couplings of various elements lay typically 10% from the measured ones, and within 25% four times in five, though small ones can be far off."}, "notes": ["The gradients are for atoms at rest. Vzz is the tensor's principal value of largest size. A coupling is the size of eQVzz/h, for the isotope's tabulated quadrupole moment Q (Stone, IAEA, INDC(NDS)-0833, 2021). A site's number counts its element's sites in the structure's order.", "Our tests had no ²H. Where water or a CH₃, NH₃ or NH₄ group turns, a measured coupling is an average, and can be far smaller.", "The remaining notes are on the crystal's structure and ground state.", "In a crystal of molecules, the gap in r²SCAN+rVV10 was typically 35 to 45% narrower than by G₀W₀ in our tests."], "values": {"sites": {"Ti": {"Vzz_1e21_V_per_m2": -3.67, "asymmetry": 0.31, "isotope": "49Ti", "quadrupole_coupling_size_MHz": 21.9, "highest_NQR_line_MHz": 4.65}, "H1": {"Vzz_1e21_V_per_m2": 2.95, "asymmetry": 0.04, "isotope": "2H", "quadrupole_coupling_size_MHz": 0.204, "highest_NQR_line_MHz": 0.155}, "H2": {"Vzz_1e21_V_per_m2": 2.89, "asymmetry": 0.05, "isotope": "2H", "quadrupole_coupling_size_MHz": 0.2, "highest_NQR_line_MHz": 0.152}, "H3": {"Vzz_1e21_V_per_m2": 2.92, "asymmetry": 0.05, "isotope": "2H", "quadrupole_coupling_size_MHz": 0.202, "highest_NQR_line_MHz": 0.154}, "H4": {"Vzz_1e21_V_per_m2": 2.96, "asymmetry": 0.04, "isotope": "2H", "quadrupole_coupling_size_MHz": 0.205, "highest_NQR_line_MHz": 0.156}, "H5": {"Vzz_1e21_V_per_m2": 2.88, "asymmetry": 0.04, "isotope": "2H", "quadrupole_coupling_size_MHz": 0.199, "highest_NQR_line_MHz": 0.151}, "C1": {"Vzz_1e21_V_per_m2": 2.42, "asymmetry": 0.26}, "C2": {"Vzz_1e21_V_per_m2": 2.54, "asymmetry": 0.24}, "C3": {"Vzz_1e21_V_per_m2": 2.63, "asymmetry": 0.26}, "C4": {"Vzz_1e21_V_per_m2": 2.62, "asymmetry": 0.19}, "C5": {"Vzz_1e21_V_per_m2": 2.69, "asymmetry": 0.32}, "O": {"Vzz_1e21_V_per_m2": -3.4, "asymmetry": 0.48, "isotope": "17O", "quadrupole_coupling_size_MHz": 2.11, "highest_NQR_line_MHz": 0.606}, "Cl1": {"Vzz_1e21_V_per_m2": 7.11, "asymmetry": 0.61, "Vzz_axis": "towards a neighbouring Ti", "isotope": "35Cl", "quadrupole_coupling_size_MHz": 14.0, "highest_NQR_line_MHz": 7.45}, "Cl2": {"Vzz_1e21_V_per_m2": 7.51, "asymmetry": 0.55, "Vzz_axis": "towards a neighbouring Ti", "isotope": "35Cl", "quadrupole_coupling_size_MHz": 14.8, "highest_NQR_line_MHz": 7.79}}}, "structure": {"cell": {"a": 7.486, "b": 9.862, "c": 11.915, "beta": 126.6}, "sites": [["Ti", "4e", 0.1708, 0.138, 0.112], ["H", "4e", 0.0226, 0.174, 0.3738], ["H", "4e", 0.2264, 0.1245, 0.7968], ["H", "4e", 0.1732, 0.7491, 0.8548], ["H", "4e", 0.2991, 0.721, 0.6154], ["H", "4e", 0.3434, 0.0776, 0.6264], ["C", "4e", 0.0196, 0.1752, 0.4633], ["C", "4e", 0.0811, 0.7146, 0.8927], ["C", "4e", 0.1286, 0.148, 0.6866], ["C", "4e", 0.1495, 0.7292, 0.0309], ["C", "4e", 0.1907, 0.1238, 0.5978], ["O", "2a", 0, 0, 0], ["Cl", "4e", 0.3075, 0.0598, 0.3266], ["Cl", "4e", 0.4644, 0.3766, 0.6045]], "relaxed_in": "r²SCAN+rVV10", "starting_structure": "a measured one from the Crystallography Open Database"}, "ground_state": {"method": "r²SCAN+rVV10", "program": "dft", "energy_above_hull_meV_per_atom": 128, "magnetic_order": "none"}, "notes_on_the_results": {"notes": ["By Löwdin's projections, Cl1's p orbital along the axis of Vzz holds 1.70 electrons, and the two across it 1.86 each on average; Cl2's p orbital along the axis of Vzz holds 1.71 electrons, and the two across it 1.87 each on average. These counts move charge from anions to cations, so they compare only between sites with like neighbours, and to about 0.03 electron. In our tests an imbalance of under 0.2 electron followed the gradient poorly.", "The remaining notes are on the crystal's structure and ground state.", "Its volume ends 5% smaller than in the measured structure from which it began. The calculation leaves out thermal and zero-point expansion."]}, "run_times": {"this_property": ["r²SCAN+rVV10 single point with electric field gradients (54 atoms, 60 k-points): 36 s on 16 vCPUs (Intel Xeon).", "r²SCAN+rVV10 single point (54 atoms, 60 k-points): 66 s on 16 vCPUs (Intel Xeon).", "Together these used 27 vCPU-minutes."]}}